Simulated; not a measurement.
{"formula": "SrMgAu2Si", "space_group": "I-4m2", "property": "plasma frequency and Fermi velocity", "method": {"name": "r²SCAN", "program": "The DFT code and BoltzTraP2 26.3.1", "known_error": "In our tests on 28 metals, its plasma frequencies missed the measured ones by 13% in the median and were mostly too high, most of all in the magnets Fe and FeSn, at 1.7 and 2.6 times the measured."}, "notes": ["BoltzTraP2 interpolated the bands from 180 irreducible k-points. The sums over the Fermi surface are at 300 K, without spin–orbit coupling. The plasma frequency is Drude's, unscreened. All electrons are taken to have one mean free path λ, which isn't calculated. Correlations that make electrons heavier are left out."], "structure": {"cell": {"a": 4.384, "c": 11.262}, "sites": [["Sr", "2a", 0, 0, 0], ["Mg", "2c", 0, 0.5, 0.25], ["Au", "4e", 0, 0, 0.3753], ["Si", "2d", 0, 0.5, 0.75]], "relaxed_in": "r²SCAN", "starting_structure": "a calculated one from the Open Quantum Materials Database"}, "values": {"plasma_frequency_eV": 4.66, "rms_fermi_velocity_1e5_m_per_s": 6.83, "resistivity_times_mean_free_path_1e-16_ohm_m2": 16.5, "lowest_plasma_frequency_eV": 4.31, "highest_plasma_frequency_eV": 4.82, "resistivity_times_mean_free_path_along_best_axis_1e-16_ohm_m2": 15.2, "resistivity_times_mean_free_path_along_worst_axis_1e-16_ohm_m2": 20.0}, "ground_state": {"method": "r²SCAN", "program": "dft", "energy_above_hull_meV_per_atom": 99, "magnetic_order": "none"}, "notes_on_the_results": {"notes": ["The plasma frequency is 4.82 eV in the ab plane and 4.31 along c, with a root mean square of 4.66. On their own k-mesh, these sums have 0.39 states per eV and atom at the Fermi level.", "The resistivity times λ is 15.2 × 10⁻¹⁶ Ω m² in the ab plane and 20.0 along c, with a harmonic mean of 16.5."]}, "run_times": {"this_property": ["r²SCAN single point with band energies, 3 runs (5 atoms, 400 k-points): from 11 s (bands at 87 k-points) to 56 s (bands at 180 k-points) on 4 vCPUs, summing to 2.0 min.", "BoltzTraP2, band interpolation and Boltzmann transport, 2 runs (5 atoms, 4 bands): 12 s (87 irreducible k-points) and 13 s (180 irreducible k-points) on 4 vCPUs (AMD EPYC).", "Together these used 9.6 vCPU-minutes."]}}